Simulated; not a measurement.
{"fragment": "CH3CCHCCH2", "formula": "C5H6", "face": "ScSi(010)", "about": "Part of a network of reactions for the thermal atomic layer deposition of ScSi on itself. The slab was cut from the crystal at rev-vdW-DF2's lattice (a = 3.975, b = 9.870, c = 3.658 Å), and is 7.6 Å thick, with its lowest 50% of atoms held and Sc and Si outermost. In rev-vdW-DF2 it had the lowest surface energy of 26 endings of 9 low-index faces that aren't polar, each in its smallest cell, at chemical potentials midway between those of the film's equilibria with its two neighbouring solids. In rev-vdW-DF2's tests of this slab with Cl, CO and an adatom, a finer k-mesh than the energies' moved an energy of adsorption by up to 0.01 eV (0.6%), a wider cell (where the site was the same) by 0.007 eV (0.3%), and more held layers by 0.02 eV (1.1%), where the percentages are of those energies' mean size. Its low work function can bring the program's warning of density in the vacuum, but 7.5 Å more vacuum moved the energies of HN(CH₃)₂, CH₃ and Br by at most 0.001 eV (0.1% of their binding).", "method": "Plane-wave PAW DFT. rev-vdW-DF2 made the structures and vibrations, from starts that learned potentials proposed, and r²SCAN+rVV10, optB88-vdW and RPBE are single points on those structures. optB88-vdW is close kin to rev-vdW-DF2, so their agreement shows little, and RPBE has no dispersion, so it binds large fragments too weakly. A star marks what is adsorbed. Each fragment is alone in its cell on a clean face, where a film that grows is crowded and rough. Energies are electronic, with no zero-point energy unless they say so. The slab is Sc32Si32, with its lowest 32 atoms held, in a cell of 1.16 nm² by 25 Å, with a dipole correction. Its k-mesh is 2×2 shifted for structures and 3×3 for energies, which are extrapolated from a Gaussian smearing of 0.2 eV. Each energy had a search for lower electronic states. rev-vdW-DF2's also tested for a magnet, and the other methods have spin only where it found one. Free molecules and solids were relaxed in rev-vdW-DF2 too, in cells and meshes of their own, and each method has one cutoff for them and the slab. Atoms count as bonded within 1.22 times the sum of their covalent radii plus 0.1 Å, and hollows of different stacking aren't told apart. Wavenumbers are with the slab held still, so by the reduced mass the stretch of a bond to one of its atoms is too low, by up to about half where that atom is much the lighter.", "search": "The learned potential PET-MAD relaxed 112 starts, which were made by docking it at random sites. It then tried 96 changes to the lowest. Another learned potential relaxed 144 more starts. DFT relaxed 5 of the proposed structures.", "known_errors": ["Against 9 binding energies of H, O and small molecules on Ru, Rh and Ir, derived from measurements, the mean absolute error was 0.33 eV (29% of the mean size) in rev-vdW-DF2, 0.49 (43%) in r²SCAN+rVV10, 0.33 (29%) in optB88-vdW and 0.29 (25%) in RPBE. In rev-vdW-DF2, all of them were too strong. RPBE's error is mostly that of NH₃ and two alkanes, which it binds too weakly or not at all. In rev-vdW-DF2, 7 differences between them of over 0.2 eV (0.61 on average) were 25% off, and 100% had the right sign. So rev-vdW-DF2 missed our pass mark (0.2 eV and 25%, with differences under 50% off and 85% right in sign). Trends between faces are barely tested. No measured case had a halogen, a precursor or a large ligand, or was on Mo or a compound.", "A random 75 early fragments were searched again, about three times as hard and from another seed. In rev-vdW-DF2 that found a state over 0.1 eV lower (3% of a mean formation energy) in 6 of them, by at most 0.8 eV. The larger ones among them had had about 50 to 65 starts on PET-MAD, where later ones have 112."], "first_starts_that_became_something_else_on_PET-MAD": {"cyclo[C(CH3)CH2CCH]*": 1, "cyclo[C(CH2)C(CH3)CH]*": 1}, "formation_energy_eV": {"reaction": "5 CH4(g) → CH3CCHCCH2* + 7 H2(g)", "rev-vdW-DF2": 4.78, "r²SCAN+rVV10": 5.44, "optB88-vdW": 4.73, "RPBE": 6.57, "range": "1.84 eV, 34% of their mean size (0.71 eV without RPBE)", "signs": "agree"}, "in_rev-vdW-DF2": {"bonded": "C to 2 Sc (×2); C to 2 Sc and 1 Si (×2)", "bonds_to_the_slab_Å": {"C1–Sc(s)": [2.46, 2.46], "C4–Si(s)": [1.88], "C4–Sc(s)": [2.52, 2.52], "C5–Sc(s)": [2.45, 2.45], "C7–Si(s)": [1.93], "C7–Sc(s)": [2.43, 2.43]}, "own_bonds_Å": {"C1–C4": 1.52, "C4–C5": 1.45, "C5–C7": 1.46, "C7–C8": 1.53}, "bader_charge_e": -2.93, "bader_charges_e": {"C1": -0.48, "C4": -1.02, "C5": -0.29, "C7": -0.98, "C8": 0.02}, "work_function_eV": {"clean": 2.93, "with_it": 2.96}, "d_band_centre_of_the_bonded_atoms_when_clean_eV": 1.38, "largest_move_of_a_slab_atom_Å": 0.43, "wavenumbers_cm-1": "99 144 163 174 202 265 288 339 350 356 371 494 557 795 892 932 986 996 1006 1071 1121 1200 1305 1342 1359 1421 1428 2758 2784 2839 2910 2936 2945", "poses_and_their_eV_above_it_on_the_structures_mesh": [["C to 2 Sc (×2); C to 2 Sc and 1 Si (×2)", 0.0], ["C to 2 Sc (×2); H to 1 Sc; C to 2 Sc and 1 Si", 0.01], ["C to 1 Sc (×2); C to 2 Sc (×2)", 0.09], ["C to 1 Sc (×3); C to 2 Sc (×2)", 0.15]], "structure_Å": "C1 0.00 0.00 1.67; H2 -0.71 -0.53 2.35; H3 0.47 0.76 2.35; C4 1.01 -0.93 1.01; C5 1.93 -1.78 1.73; H6 1.85 -1.70 2.83; C7 2.95 -2.71 1.27; C8 3.69 -3.39 2.43; H9 4.46 -4.10 2.07; H10 4.21 -2.66 3.07; H11 3.00 -3.96 3.08; Sc(s) 0.41 1.85 0.10; Sc(s) -1.81 -0.57 0.10; Si(s) 0.78 -0.72 -0.83; Sc(s) 0.91 -3.27 0.08; Sc(s) 3.33 -0.63 0.08; Si(s) 3.55 -3.27 -0.48"}, "run_times": ["a search for a fragment's poses with the learned potential PET-MAD (75 atoms): 605 s on 16 vCPUs (AMD EPYC).", "relaxations with a learned potential, and not DFT (75 atoms): 30 s on one shared H100.", "rev-vdW-DF2 relaxation of a slab, 6 runs (64 to 75 atoms): 66 to 283 s each on 16 vCPUs (AMD EPYC, Intel Xeon).", "rev-vdW-DF2 single point on a slab, with a search for lower electronic states, 4 runs (64 to 75 atoms): 26 to 280 s each on 16 vCPUs (AMD EPYC, Intel Xeon).", "r²SCAN+rVV10 single point on a slab, with a search for lower electronic states, 2 runs (64 to 75 atoms): 99 to 217 s each on 16 vCPUs (AMD EPYC, Intel Xeon).", "optB88-vdW single point on a slab, with a search for lower electronic states, 2 runs (64 to 75 atoms): 34 to 46 s each on 16 vCPUs (AMD EPYC).", "RPBE single point on a slab, with a search for lower electronic states, 2 runs (64 to 75 atoms): 48 to 78 s each on 16 vCPUs (Intel Xeon).", "rev-vdW-DF2 force constants of an adsorbate by finite differences in the DFT code, 2 runs (75 atoms): 400 to 570 s each on 16 vCPUs (AMD EPYC)."]}